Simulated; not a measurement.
{"material": "amorphous GaNdO₃ on 4H-SiC", "family": "amorphous insulators on GaN and silicon carbide", "design": {"channel": "4H-SiC", "host": "Nd", "guest": "Ga", "share": 0.5, "nitrogen": 0}, "what": "one cell of amorphous GaNdO₃", "formula": "Ga21Nd21O63", "method": "Quenched from the melt with the learned potential PET-MAD, which also gave the vibrations, and relaxed with its cell in r²SCAN (our DFT code). The gap with vibrations is from one snapshot, so its difference from the gap at rest is noisy. A gap is at Γ. It passes over one filled level for every 20 anions, and up to as many empty ones that are spread over fewer than ten atoms. The optical permittivity is from r²SCAN in VASP.", "check_against_measurements": {"summary": "Barriers for holes were compared with 18 photoemission values from three groups, mostly of simple oxides on GaN. A change of insulator within one group's values was 0.63 eV off, against 1.03 eV for predicting no change, but among the metal oxides alone it was hardly better than predicting no change. Barriers for electrons failed the same check (1.6 eV off, no better than no change), and oxynitrides, the interface's own dipole and the other properties are unchecked.", "properties": {"barrier for holes": {"bar": "missed, with an error in a change of 0.63 eV, where 0.5 was allowed and predicting no change gives 1.03", "least_change_taken_as_resolved": "0.65 eV"}}, "failed": {"barrier for electrons": "an error in a change of 1.63 eV, against a bar of 0.50 and 1.60 for predicting no change"}}, "known_limit": "Against 12 measured cases on GaN and SiC, ten of this method's conduction edges were within about 0.8 eV, as often high as low. MgO's was about 3 eV too low, and that of an oxide of Al and Ti 1.5 eV too high. So a change in the barrier for electrons between insulators was no better than predicting none. Where our DFT code holds a lanthanide's 4f shell in the core, it uses pslibrary's PAW files with an added f projector. That projector was set by agreement with VASP, so a repeat in VASP isn't wholly independent.", "caveats": ["The learned potential treated Nd as La. DFT has Nd with its 4f shell in the core, so the edges leave out any 4f levels.", "By our own rule, a cell is partly crystallised if its cations' strongest Bragg peak is over half a perfect crystal's. Glassy ones have 0.15 to 0.4 of it, and some lie between.", "The hybrid's gaps of these glasses can miss those of real films by about 2 eV either way. Silica's is 9.9 eV against a measured 8.9 (Afanas'ev and Stesmans, 2000), and MgO's barriers on GaN are 2.3 eV for holes and 0.1 for electrons, against a measured 1.2 and 2.8 (Supardan and colleagues, 2019)."], "quench_ps": 14.4, "partly_crystallised": false, "density_g_cm3": 6.19, "optical_permittivity_zz": 3.841, "gap_ev": {"r2scan": 3.435, "hse06": 4.452, "dielectric_dependent_pbe0": 5.28, "dielectric_dependent_pbe0_with_vibrations": 5.197}, "cations": {"Ga": {"anions_around": 4.143, "median_bond_angstrom": 1.863}, "Nd": {"anions_around": 7.19, "median_bond_angstrom": 2.46}}, "largest_force_left_ev_angstrom": 0.029, "structure_from_learned_potential": {"lattice_angstrom": [[11.578, 0.0, 0.0], [0.0, 11.578, 0.0], [0.0, 0.0, 11.578]], "sites_fractional": [["Ga", 0.3274, 0.9938, 0.2647], ["O", 0.2184, 0.1167, 0.2711], ["Ga", 0.2458, 0.0961, 0.7139], ["Nd", 0.8656, 0.3151, 0.018], ["Ga", 0.2212, 0.1607, 0.1127], ["Nd", 0.4741, 0.913, 0.5952], ["O", 0.6449, 0.3414, 0.5778], ["Nd", 0.3728, 0.6992, 0.2656], ["Nd", 0.9096, 0.5975, 0.5097], ["O", 0.4477, 0.8921, 0.2192], ["Nd", 0.0471, 0.9974, 0.28], ["O", 0.2984, 0.8176, 0.5602], ["O", 0.5802, 0.7386, 0.574], ["O", 0.8851, 0.6371, 0.8682], ["O", 0.8192, 0.6901, 0.1107], ["O", 0.0778, 0.4429, 0.8167], ["O", 0.5873, 0.0941, 0.668], ["Ga", 0.255, 0.543, 0.482], ["O", 0.7801, 0.8986, 0.8532], ["O", 0.5567, 0.0926, 0.9162], ["Nd", 0.836, 0.9357, 0.4651], ["Ga", 0.719, 0.403, 0.7074], ["O", 0.2262, 0.8726, 0.3078], ["Ga", 0.9795, 0.3464, 0.7333], ["Ga", 0.4885, 0.1551, 0.7811], ["O", 0.337, 0.5279, 0.8807], ["Nd", 0.7076, 0.562, 0.2523], ["O", 0.8116, 0.7537, 0.3733], ["O", 0.6236, 0.0817, 0.199], ["O", 0.2542, 0.862, 0.8556], ["O", 0.0116, 0.9822, 0.8921], ["O", 0.1712, 0.6579, 0.4063], ["Nd", 0.6857, 0.7302, 0.7537], ["O", 0.8819, 0.035, 0.6457], ["Ga", 0.0125, 0.1102, 0.5963], ["O", 0.3457, 0.5478, 0.62], ["Nd", 0.2989, 0.7067, 0.7429], ["Nd", 0.7584, 0.0941, 0.8004], ["Ga", 0.6658, 0.7438, 0.4374], ["O", 0.3105, 0.1997, 0.606], ["O", 0.2425, 0.5429, 0.1514], ["O", 0.4474, 0.3047, 0.79], ["Ga", 0.6144, 0.1575, 0.0514], ["Ga", 0.7644, 0.1421, 0.2667], ["O", 0.9111, 0.5332, 0.2981], ["Ga", 0.5395, 0.6963, 0.047], ["O", 0.0936, 0.3516, 0.2808], ["O", 0.516, 0.5661, 0.1371], ["Ga", 0.0385, 0.5948, 0.8476], ["O", 0.84, 0.7731, 0.618], ["O", 0.1973, 0.1827, 0.8401], ["O", 0.2998, 0.0225, 0.0863], ["O", 0.8817, 0.3653, 0.4532], ["Nd", 0.5506, 0.4333, 0.9172], ["Nd", 0.4345, 0.3863, 0.2269], ["O", 0.0716, 0.1393, 0.0616], ["O", 0.6055, 0.8391, 0.049], ["O", 0.3734, 0.2927, 0.3852], ["Nd", 0.5347, 0.5323, 0.5269], ["Nd", 0.4392, 0.9223, 0.9398], ["Nd", 0.0117, 0.6496, 0.1735], ["O", 0.0001, 0.8482, 0.137], ["O", 0.063, 0.2542, 0.6369], ["O", 0.6203, 0.5265, 0.727], ["Nd", 0.2615, 0.3768, 0.7329], ["Ga", 0.0592, 0.1343, 0.8991], ["O", 0.3748, 0.7278, 0.0372], ["O", 0.7435, 0.4649, 0.0486], ["O", 0.7094, 0.3125, 0.8389], ["O", 0.7243, 0.5716, 0.474], ["O", 0.0312, 0.8644, 0.4623], ["Ga", 0.7303, 0.3286, 0.4414], ["O", 0.1263, 0.6642, 0.9719], ["Ga", 0.9397, 0.3739, 0.3069], ["Ga", 0.2745, 0.6013, 0.0045], ["O", 0.6319, 0.913, 0.4247], ["Ga", 0.5559, 0.9739, 0.2999], ["O", 0.5605, 0.6811, 0.337], ["Ga", 0.1483, 0.4077, 0.1409], ["O", 0.5479, 0.2956, 0.0749], ["O", 0.9397, 0.2266, 0.8412], ["O", 0.6327, 0.6339, 0.9321], ["Nd", 0.1487, 0.8907, 0.0066], ["O", 0.0129, 0.4546, 0.0769], ["O", 0.0121, 0.1111, 0.4379], ["Nd", 0.9863, 0.8613, 0.7256], ["O", 0.8423, 0.2752, 0.2212], ["O", 0.164, 0.43, 0.536], ["O", 0.8692, 0.4446, 0.6797], ["O", 0.3839, 0.0337, 0.7611], ["Nd", 0.5014, 0.204, 0.4965], ["O", 0.0893, 0.6831, 0.7234], ["O", 0.2676, 0.3097, 0.1021], ["Ga", 0.1788, 0.8108, 0.4558], ["O", 0.6135, 0.395, 0.3471], ["O", 0.7078, 0.1695, 0.4131], ["Ga", 0.7845, 0.602, 0.9837], ["O", 0.7689, 0.1254, 0.0179], ["O", 0.4892, 0.8126, 0.7737], ["O", 0.8452, 0.0066, 0.258], ["Nd", 0.1812, 0.2541, 0.4433], ["O", 0.4331, 0.0411, 0.3873], ["O", 0.1257, 0.0124, 0.6563], ["Nd", 0.8007, 0.9012, 0.0614], ["O", 0.3777, 0.5331, 0.3786]]}, "structure_after_r2scan": {"lattice_angstrom": [[11.265, 0.124, -0.284], [0.124, 11.501, -0.05], [-0.284, -0.05, 11.399]], "sites_fractional": [["Ga", 0.33, 0.9861, 0.2636], ["O", 0.2227, 0.1143, 0.275], ["Ga", 0.2372, 0.0975, 0.7121], ["Nd", 0.8662, 0.3074, 0.0202], ["Ga", 0.2229, 0.1623, 0.1156], ["Nd", 0.4751, 0.9099, 0.5898], ["O", 0.6423, 0.346, 0.5746], ["Nd", 0.388, 0.6999, 0.2621], ["Nd", 0.9402, 0.5662, 0.5242], ["O", 0.4582, 0.8882, 0.2239], ["Nd", 0.0469, 0.0052, 0.2706], ["O", 0.302, 0.8066, 0.5456], ["O", 0.5783, 0.735, 0.5853], ["O", 0.8746, 0.6313, 0.8629], ["O", 0.8225, 0.6909, 0.1129], ["O", 0.0875, 0.4394, 0.8225], ["O", 0.5845, 0.0966, 0.668], ["Ga", 0.2446, 0.5406, 0.4727], ["O", 0.7873, 0.8974, 0.8452], ["O", 0.5501, 0.0905, 0.914], ["Nd", 0.8392, 0.9361, 0.4551], ["Ga", 0.72, 0.404, 0.7109], ["O", 0.2273, 0.8597, 0.2874], ["Ga", 0.987, 0.3361, 0.7425], ["Ga", 0.4787, 0.1568, 0.7761], ["O", 0.3413, 0.5363, 0.8747], ["Nd", 0.7139, 0.5823, 0.2626], ["O", 0.8042, 0.7556, 0.3573], ["O", 0.6112, 0.0896, 0.2058], ["O", 0.2339, 0.8585, 0.8422], ["O", 0.0128, 0.9744, 0.9083], ["O", 0.1384, 0.6531, 0.4025], ["Nd", 0.6851, 0.7275, 0.7611], ["O", 0.8762, 0.039, 0.6409], ["Ga", 0.0058, 0.1132, 0.5879], ["O", 0.3409, 0.5397, 0.6153], ["Nd", 0.301, 0.7081, 0.7333], ["Nd", 0.7559, 0.0943, 0.8009], ["Ga", 0.6941, 0.735, 0.4715], ["O", 0.3133, 0.2023, 0.6097], ["O", 0.248, 0.5443, 0.1495], ["O", 0.4458, 0.3088, 0.7945], ["Ga", 0.6081, 0.1576, 0.052], ["Ga", 0.7616, 0.1461, 0.2664], ["O", 0.9168, 0.5321, 0.3071], ["Ga", 0.5375, 0.7066, 0.0416], ["O", 0.1018, 0.3529, 0.2794], ["O", 0.5172, 0.5811, 0.1408], ["Ga", 0.0325, 0.5914, 0.8427], ["O", 0.828, 0.7815, 0.6042], ["O", 0.2024, 0.173, 0.8507], ["O", 0.294, 0.017, 0.084], ["O", 0.8911, 0.3631, 0.4564], ["Nd", 0.5548, 0.4363, 0.9197], ["Nd", 0.4385, 0.3939, 0.2273], ["O", 0.0632, 0.159, 0.0687], ["O", 0.6033, 0.8488, 0.036], ["O", 0.3758, 0.2989, 0.3848], ["Nd", 0.5361, 0.5373, 0.5224], ["Nd", 0.429, 0.9276, 0.929], ["Nd", 0.0165, 0.6515, 0.1906], ["O", 0.0009, 0.8491, 0.1371], ["O", 0.0739, 0.2498, 0.641], ["O", 0.6184, 0.527, 0.7301], ["Nd", 0.2641, 0.384, 0.7266], ["Ga", 0.0632, 0.1249, 0.9072], ["O", 0.365, 0.7387, 0.036], ["O", 0.7428, 0.4604, 0.0514], ["O", 0.7123, 0.311, 0.8424], ["O", 0.7402, 0.57, 0.4898], ["O", 0.0358, 0.8837, 0.4359], ["Ga", 0.7333, 0.3372, 0.4421], ["O", 0.1187, 0.6635, 0.9722], ["Ga", 0.9441, 0.3725, 0.3067], ["Ga", 0.2743, 0.6021, 0.0011], ["O", 0.6352, 0.9157, 0.4459], ["Ga", 0.5641, 0.9734, 0.3109], ["O", 0.5645, 0.6799, 0.3619], ["Ga", 0.1495, 0.4088, 0.1371], ["O", 0.5455, 0.3007, 0.075], ["O", 0.9386, 0.2183, 0.8417], ["O", 0.6297, 0.6339, 0.9342], ["Nd", 0.158, 0.8675, 0.0155], ["O", 0.0058, 0.4601, 0.0775], ["O", 0.0124, 0.1251, 0.429], ["Nd", 0.9811, 0.8663, 0.7323], ["O", 0.8456, 0.2717, 0.2199], ["O", 0.1424, 0.4367, 0.5273], ["O", 0.8748, 0.4383, 0.6836], ["O", 0.382, 0.0271, 0.7497], ["Nd", 0.5088, 0.201, 0.4965], ["O", 0.0732, 0.6732, 0.7099], ["O", 0.2743, 0.3095, 0.1046], ["Ga", 0.176, 0.8069, 0.4385], ["O", 0.6187, 0.4108, 0.3426], ["O", 0.709, 0.176, 0.4143], ["Ga", 0.7884, 0.5948, 0.9889], ["O", 0.7669, 0.1202, 0.0204], ["O", 0.4812, 0.8055, 0.7773], ["O", 0.8401, 0.0058, 0.254], ["Nd", 0.1848, 0.2532, 0.4429], ["O", 0.4324, 0.0333, 0.3992], ["O", 0.1172, 0.0073, 0.6543], ["Nd", 0.806, 0.9007, 0.0575], ["O", 0.37, 0.5388, 0.3766]]}, "run_times": ["r²SCAN and HSE06 on the channel's crystal in our DFT code (8 atoms): 8 s on 16 vCPUs (Intel Xeon).", "melt, quench and vibrations of the glass with PET-MAD, 6 runs (105 atoms): 993 to 2,172 s each on 4 vCPUs (AMD EPYC, Intel Xeon).", "r²SCAN relaxation of the glass in our DFT code, 6 runs (105 atoms): 308 to 794 s each on 16 vCPUs (AMD EPYC, Intel Xeon).", "levels of the glass in our DFT code, once with HSE06 and twice with dielectric-dependent PBE0, 6 runs (105 atoms): 303 to 572 s each on 16 vCPUs (AMD EPYC, Intel Xeon).", "melt and quench of the insulator on the channel with PET-MAD, 10 runs (280 atoms): 1,232 to 1,582 s each on 16 vCPUs (AMD EPYC).", "r²SCAN relaxation of the stack in our DFT code, 10 runs (376 atoms): 237 to 1,007 s each on 16 vCPUs (Intel Xeon)."]}